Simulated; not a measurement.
{"formula": "TaV2W2Si10", "space_group": "I4/mmm", "property": "orbital make-up of the electronic states", "method": {"name": "r²SCAN, with Löwdin's projections of the states", "program": "our DFT code", "known_error": "In our tests on 61 crystals, our DFT code and VASP agreed within 0.05 eV on a centre and 1 point on a share nine times in ten, but another choice of orbitals often changes a share by 10 to 60% of itself, and typically moves a centre by 0.1 eV, or by 0.3 for an early metal's d and 0.7 for a metal's p."}, "notes": ["Our DFT code projects the states on free atoms' orbitals, made orthogonal by Löwdin's method, and our own script averages over energy, so counts and shares are approximate.", "A shell's centre is the mean energy of the middle 80% of its filled states, over all its element's atoms, and its marks are the means around their 10% and 90% points. Its count includes its share of the bonds, so a formally empty shell has one too.", "Energies are from the Fermi level, and states are counted down to −17 eV. A shell may have gaps between its marks, so its centre is a mean and needn't be a level. Weight in a distant band can pull a mark far out, and the centre too.", "Densities of states are of both spins, and are converged to about 5%, except beside narrow peaks and in dips. Those at the Fermi level are averaged over about 0.1 eV, so beside a steep edge they take in its tail.", "The rest of the states lies in shells that aren't named, such as most elements' outer s, or in no orbital, as between the atoms. Most metals' empty p shells aren't projected on, so their neighbours' counts and shares take in part of that weight.", "These states are calculated without spin–orbit coupling, which would split Ta 5d and W 5d."], "values": {"filled_shells": {"Ta 5d": {"electrons_per_atom": 4.4, "centre_eV": -2.62, "lower_mark_eV": -7.5, "upper_mark_eV": -0.7}, "V 3d": {"electrons_per_atom": 4.2, "centre_eV": -1.74, "lower_mark_eV": -5.5, "upper_mark_eV": -0.5}, "W 5d": {"electrons_per_atom": 5.4, "centre_eV": -3.09, "lower_mark_eV": -7.7, "upper_mark_eV": -0.9}, "Si 3p": {"electrons_per_atom": 2.7, "centre_eV": -4.44, "lower_mark_eV": -9.8, "upper_mark_eV": -1.3}}, "states_at_the_fermi_level_per_eV_per_atom": 0.25, "mean_states_per_eV_per_atom_in_ranges_from_the_fermi_level": {"−1.5 to 0 eV": 0.55, "−0.3 to 0 eV": 0.28, "0 to 0.3 eV": 0.25, "0 to 1.5 eV": 0.21}, "shares_at_the_fermi_level_percent": {"V 3d": 44, "W 5d": 21, "Si 3p": 17, "Ta 5d": 12, "the rest": 6}, "states_at_the_fermi_level_per_eV_per_atom_of_its_element": {"Ta 5d": 0.44, "V 3d": 0.82, "W 5d": 0.4, "Si 3p": 0.062}}, "structure": {"cell": {"a": 3.186, "c": 39.288}, "sites": [["Ta", "2a", 0, 0, 0], ["V", "4e", 0, 0, 0.3986], ["W", "4e", 0, 0, 0.2002], ["Si", "4e", 0, 0, 0.0695], ["Si", "4e", 0, 0, 0.1327], ["Si", "4e", 0, 0, 0.2669], ["Si", "4e", 0, 0, 0.3339], ["Si", "4e", 0, 0, 0.4635]], "relaxed_in": "r²SCAN", "starting_structure": "a calculated one, made by putting other elements into a structure from the Materials Project or the Crystallography Open Database and relaxing it with the learned potential PET-OMat"}, "ground_state": {"method": "r²SCAN", "program": "our DFT code", "energy_above_hull_meV_per_atom": 46, "magnetic_order": "none"}, "notes_on_the_results": {"notes": ["Within 1.5 eV of the Fermi level the density of states, per eV and atom and averaged over about 0.1 eV, is highest (1.05) at −1.40 eV. It stays above half of that from −2.83 to −0.83 eV, which reaches beyond those 1.5 eV. Within 1.5 eV of the Fermi level it is lowest (0.16) at +0.85 eV."]}, "run_times": {"this_property": ["Our DFT code, r²SCAN single point with density of states (15 atoms, 11×11×11 k-mesh, 21×21×21 k-mesh for the density of states): 58 s on 16 vCPUs (AMD EPYC)."]}}